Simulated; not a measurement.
{"film": "amorphous Ga–Zn oxide (Ga:Zn = 5:1)", "defect": "one H in an oxygen vacancy", "series": "Single H atoms in oxygen vacancies in amorphous Ga–Zn oxide (Ga:Zn = 5:1), from site to site", "method": "Plane-wave PAW DFT in our DFT code, at the one k-point (¼, ¼, ¼) and at the film's own fixed lattice. r²SCAN found the structures, with the middle of a smooth cutoff at 330 eV in the searches and then at 540 eV. HSE06, DD-PBE0 and HISS are single points at those structures, at 510 eV. DD-PBE0 has 1/ε∞ = 0.309 of exact exchange, by the film's calculated ε∞, and HISS is a double range-separated hybrid. An even number of electrons was relaxed without spin, and then tested for a lower magnetic state in r²SCAN, but in the hybrids only at saddles with a narrow gap. \"HSE06, relaxed\" is no single point, but has each structure converged again in HSE06. At each charge DFT relaxed starting structures about the site, and for a full shell that stayed there a learned potential proposed more. The lowest form at the site was taken, which needn't be the lowest in the cell. Where hops were searched, it then settled, step by step, into any lower minimum that it reaches with its electrons kept, either over less than 0.2 eV or, if that minimum is no hop away, by a way no higher than its lowest hop. Values are for the settled form unless they say otherwise. Only forms with the H on metal were searched, and a hydroxyl beside trapped electrons may lie lower. Further electrons count as the defect's if a metal within 4.2 Å of the H has a good share of them, so their trap may be a new bond beside it. Some starts at −1 moved metals or an O by 1 to 3 Å to make room for one, and how fast such a form arises is unknown. The learned potential followed up only the first round of those starts, and only where that gave a new or lower form. A formation energy has the Fermi level at the conduction edge, counts O from ½O₂ and H from ½H₂ at rest, and has Kumagai and Oba's correction for a charge's images. A level (q/q′) is the Fermi level at which those charges tie. Levels are counted from the same method's conduction edge in the perfect cell, with its atoms at rest, so a negative one is in the gap and a positive one in the band. That edge is at Γ, from a 2×2×2 mesh. Electrons that spread over more than a quarter of the atoms are the band's, and give no value. Atoms' shares and charges, lengths and harmonic wavenumbers are r²SCAN's. A free energy adds the ideal gas and three modes for each atom that comes or goes, and no other change in the film's vibrations or edges. To see whether the glass itself had relaxed, each full shell's form was undone, with any missing O put back in the best of up to 25 holes. A form one hop away wasn't, and may include such a gain. It's the end of one of the lowest few hops, and others may end lower. In, Ga and Zn count as bonded to O within 2.65, 2.35 and 2.5 Å, and to H within 2.45, 2.2 and 2.25. A bond to O is broken or made if it passes that by 0.15 Å on both sides. Coordinates are in Å from the O, the vacant site, the H or the middle of two H.", "film's_making": "The film is modelled by 8 cubic, periodic and stoichiometric cells of 174 atoms, with no surface and no hydrogen of their own. A learned potential cooled each from a melt, at 10 K/ps from 1,900 to 700 K, at no pressure. r²SCAN relaxed the cells to zero pressure, though a cube keeps a shear stress of about 1 GPa, and aged them: it put a vacancy (neutral, and +2) or a proton at each O, or a hydride beside each metal atom, relaxed, undid that and relaxed again, and kept any form that was over 0.04 eV lower with no O–O or metal–metal bond. A wider search can still find lower ones. A sputtered or ALD film isn't made so, and its structure may differ.", "known_errors": "At 34 sites r²SCAN's search was repeated with twice the effort and another seed. Of their 60 forms, 49 kept their energy within 0.05 eV. Seven came out lower, by up to 0.4 eV (about 30% of r²SCAN's gap), and four higher, by up to 0.75. Forms in five compositions were relaxed again in cells eight times as large, in r²SCAN at the lower cutoff and with no new search. Some bare vacancies then gave their electrons to the band, and fell by 0.4 to 1.5 eV (30% of r²SCAN's gap or more), so the small cell can hold forms that a film wouldn't. They were all three neutral ones whose filled level lay within 0.3 eV of the conduction edge, three of 13 from there to 0.7, and seven of nine at +1 within 0.6, but none of 13 deeper forms. With electrons kept at the defect, 39 levels moved by 0.05 eV (root mean square; 4% of that gap), and 81 formation energies by 0.06, but 20 others, in which more than five atoms move over 0.5 Å, by 0.18 (15%). At the same structures, 16 r²SCAN levels differed in VASP by 0.04 eV, and 40 formation energies by 0.07 (root mean squares; 3 and 5% of the gap). From each method's conduction edge, 29 levels lay on average 0.57 eV higher in r²SCAN than in the RPA with G₀W₀'s edge, and 0.40 higher in HSE06 (19 and 14% of G₀W₀'s gap). DD-PBE0's and HISS's differed from the RPA's by 2 and 5% of it (root mean squares), though their gaps are 17% wider. Those tests were made before starts that rearrange the film were added at −1. With about twice the starts, that form's energy then stayed within 0.05 eV at 11 of 16 sites, fell at two, by up to 0.7 eV (about half of r²SCAN's gap), and rose at three, by up to 0.5. In cells eight times as large, 20 forms with two electrons trapped beside one H were relaxed again too. Five of the nine whose filled level lay over r²SCAN's conduction edge or within 0.3 eV of it gave them to the band, but none of 11 deeper ones. With their electrons kept, their levels moved by 0.05 eV (root mean square; 3% of r²SCAN's gap). ", "lab_check": "We found no measured thermodynamic level or formation energy of this defect in an amorphous film, so those and their trends with composition are unchecked. In crystalline ZnO, r²SCAN makes H on an O site a shallow donor, as is observed. Five of hydrogen's harmonic wavenumbers in crystalline ZnO and In₂O₃ were 5.3% from measured ones in r²SCAN (root mean square, with the stretches' anharmonicity taken out), which just misses our bar of 5%. This defect's two were 8% low and 5% high. HSE06's gap of amorphous InGaZnO₄ is 21% under measured ones, and DD-PBE0's and HISS's are 8 to 9% over.", "cell": {"atoms": "Ga60 Zn12 O102", "side_Å": 12.78, "film's_density_g/cm³": 5.2}, "site": "cell 6, site 142 (Ga3), an O that was chosen at random, apart from its cell's others", "that_O_in_the_perfect_film": {"its_metals_(and_how_many_O_each_has)": "Ga at 1.85 Å (4 O), Ga at 1.88 Å (4 O), Ga at 1.89 Å (4 O)", "Bader_charge_e": -1.34, "electron's_potential_energy_over_the_mean_at_O_eV": -0.35, "atoms_within_3.5_Å_xyz": "O 0.00 0.00 0.00; Ga -0.87 1.60 -0.30; Ga 0.63 -0.87 1.54; Ga 0.43 -1.19 -1.40; O -2.66 0.99 -0.22; O 2.26 -1.16 -1.37; O 0.73 -2.62 1.09; O -0.85 2.41 1.45; O -0.74 -2.62 -1.13; O 2.33 -0.32 1.85; O -0.10 2.56 -1.61; O -0.84 -0.88 -2.84; O -0.35 -0.43 3.05; Ga -1.15 1.23 2.85"}, "cell's_gap_eV": {"r²SCAN": 2.15, "HSE06": 3.37, "DD-PBE0": 4.68, "HISS": 4.33, "HSE06, relaxed": 3.42}, "calculated_static_permittivity_in_the_correction": 11.0, "charges": [{"charge": "+1", "starting_structures": "29", "hydrogen_is": "H on metal", "hydrogen": [{"nearest_O_Å": 2.716, "its_metals": "Ga at 1.66 Å (3 O), Ga at 1.73 Å (3 O)", "Bader_charge_e": -0.47}], "from_the_chosen_site_Å": 0.22, "film's_change": {"furthest_move": "Ga by 1.36 Å", "move_over_0.5_Å": "2 Ga, 2 Zn and 1 O", "bonds_broken": "1 Ga–O and 2 Zn–O", "bonds_made": "2 Ga–O and 1 Zn–O"}, "atoms_within_3.5_Å_xyz": "H 0.00 0.00 0.00; Ga 0.63 -1.45 -0.51; Ga -0.92 1.44 -0.27; O -0.74 2.12 1.52; O -2.63 0.74 -0.13; O 2.32 -1.14 -1.06; O -0.06 2.38 -1.52; O -0.79 -2.55 -0.98; O 0.84 -2.62 0.99; Ga -0.85 0.82 2.88; O 2.31 -0.31 2.29; O -1.29 -0.81 -2.91; Ga 1.29 -1.78 2.59; O -0.20 -0.89 3.33", "H's_wavenumbers_cm⁻¹": [1788, 735, 648], "formation_energy_eV": {"r²SCAN": 4.32, "HSE06": 4.54, "DD-PBE0": 5.15, "HISS": 5.19, "HSE06, relaxed": 4.56}, "of_which_the_images'_correction_in_r²SCAN_eV": 0.12, "a_lower_form_one_hop_away": {"hop": "from H on metal to a hydroxyl", "barrier_in_r²SCAN_eV": 1.03, "formation_energy_eV": {"r²SCAN": 3.49, "HSE06": 3.63, "DD-PBE0": 4.28, "HISS": 4.37, "HSE06, relaxed": 3.66}}, "to_add_for_a_free_energy_eV": {"for its H, against 0.05 bar of H₂": {"100 °C": 0.31}, "note": "Those two gases can't be in equilibrium together. In H₂, water sets a far lower potential for O, which wasn't calculated."}}, {"charge": "0", "starting_structures": "12, of which 2 gave electrons to the conduction band", "hydrogen_is": "H on metal", "hydrogen": [{"nearest_O_Å": 2.327, "its_metals": "Ga at 1.75 Å (4 O), Ga at 2.03 Å (3 O), Ga at 2.18 Å (3 O)", "Bader_charge_e": -0.44}], "trapped_electrons": {"of_the_highest_filled_level": "Ga with 3 O has 21% (and gains 0.45 e), Ga with 3 O has 13% (and gains 0.31 e)", "closest_of_those_metals": "Ga–Ga at 2.87 Å, against 3.27 in the perfect film"}, "from_the_chosen_site_Å": 1.13, "film's_change": {"furthest_move": "Ga by 1.38 Å", "move_over_0.5_Å": "3 Ga, 1 Zn and 3 O", "bonds_broken": "1 Ga–O and 1 Zn–O", "bonds_made": "2 Ga–O"}, "trapped_electrons'_Kohn–Sham_level_eV": {"r²SCAN": -0.96, "HSE06": -1.63, "DD-PBE0": -2.79, "HISS": -2.29, "HSE06, relaxed": -1.5}, "formation_energy_eV": {"r²SCAN": 5.23, "HSE06": 5.27, "DD-PBE0": 5.43, "HISS": 5.81, "HSE06, relaxed": 5.27}}, {"charge": "−1", "starting_structures": "96, of which 12 gave electrons to the conduction band, 9 trapped their charge elsewhere in the film and 7 went to another place or bonding", "hydrogen_is": "H on metal", "hydrogen": [{"nearest_O_Å": 2.313, "its_metals": "Ga at 1.53 Å (3 O)", "Bader_charge_e": -0.36}], "trapped_electrons": {"in_a_bond_whose_level_is_mixed_with_r²SCAN's_highest_valence_state,_or_lies_under_it": "Ga with 3 O (and gains 0.59 e), Ga with 3 O (and gains 0.63 e)", "closest_of_those_metals": "Ga–Ga at 2.50 Å, against 3.27 in the perfect film"}, "from_the_chosen_site_Å": 2.91, "film's_change": {"furthest_move": "Ga by 1.47 Å", "move_over_0.5_Å": "4 Ga, 5 O and 1 Zn", "bonds_broken": "2 Ga–O and 1 Zn–O", "bonds_made": "5 Ga–O and 1 Zn–O"}, "atoms_within_3.5_Å_xyz": "H 0.00 0.00 0.00; Ga 0.69 0.86 1.06; O -0.57 -1.44 -1.72; O 2.15 1.48 -0.16; O -1.38 0.02 2.23; Ga -2.26 -1.21 -1.00; Ga 1.25 -1.98 -1.52; Ga 1.10 2.00 -1.64; O 1.61 0.22 2.51; O -0.22 2.37 1.82; O -0.35 2.92 -0.90; O 1.28 0.56 -2.79; O -2.08 -2.47 0.56; Ga -1.77 -1.80 2.28; O 1.29 -3.19 -0.13", "H's_wavenumbers_cm⁻¹": [2042, 781, 487], "trapped_electrons'_Kohn–Sham_level_eV": {"HSE06": -2.58, "DD-PBE0": -3.77, "HISS": -3.32, "HSE06, relaxed": -2.57}, "formation_energy_eV": {"r²SCAN": 4.11, "HSE06": 3.85, "DD-PBE0": 3.48, "HISS": 4.05, "HSE06, relaxed": 3.82}, "of_which_the_images'_correction_in_r²SCAN_eV": 0.07, "to_add_for_a_free_energy_eV": {"note": "Those two gases can't be in equilibrium together. In H₂, water sets a far lower potential for O, which wasn't calculated."}}], "level_(+1/−1)_from_the_conduction_edge_eV": {"r²SCAN": -0.1, "HSE06": -0.35, "DD-PBE0": -0.84, "HISS": -0.57, "HSE06, relaxed": -0.37}, "that_level_with_the_lower_forms_one_hop_away_eV": {"r²SCAN": 0.31, "HSE06": 0.11, "DD-PBE0": -0.4, "HISS": -0.16, "HSE06, relaxed": 0.08}, "stable_charge_at_the_conduction_edge,_before_any_hop": {"r²SCAN": "−1", "HSE06": "−1", "DD-PBE0": "−1", "HISS": "−1", "HSE06, relaxed": "−1"}, "those_methods_agree_on_it": true, "formation_energy_of_this_site's_vacancy_with_no_H,_before_any_settling_elsewhere,_by_charge_eV": {"+2": {"r²SCAN": 5.28, "HSE06": 5.87, "DD-PBE0": 7.18, "HISS": 7.36, "HSE06, relaxed": 5.92}, "0": {"r²SCAN": 3.84, "HSE06": 3.74, "DD-PBE0": 3.87, "HISS": 4.15, "HSE06, relaxed": 3.73}}, "energy_of_filling_it_from_H₂,_for_each_H,_with_electrons_at_the_conduction_edge_eV": {"from charge 0 to +1": {"r²SCAN": 0.47, "HSE06": 0.8, "DD-PBE0": 1.29, "HISS": 1.04, "HSE06, relaxed": 0.83}, "from charge +2 to +1": {"r²SCAN": -0.97, "HSE06": -1.33, "DD-PBE0": -2.03, "HISS": -2.17, "HSE06, relaxed": -1.36}}, "notes": ["At charge +1, the film doesn't go back once the defect is undone, but in r²SCAN stays 0.31 eV over where it began.", "At charge −1, a start in which the vacancy or its H went to another place or bonding lay 0.9 eV lower in the search.", "At charge −1, the film doesn't go back once the defect is undone, but in r²SCAN stays 0.34 eV over where it began.", "In r²SCAN, HSE06 and relaxed HSE06, the other charge is the stable one after that hop."], "note_on_the_runs": "A run of rough relaxations has up to four, with the time of all and the steps of the longest.", "run_times": ["rough r²SCAN relaxations of a search, in our DFT code, 78 runs (174 atoms): 108 to 2,190 s each on 4 vCPUs (AMD EPYC, AMD EPYC 9755, Intel Xeon).", "relaxations with a learned potential, and not DFT, 2 runs (174 atoms): 7 to 8 s each on one shared H100.", "rough r²SCAN relaxations of a search, in our DFT code, 9 runs (174 atoms): 14 to 69 s each on one H100.", "r²SCAN relaxation and single point, in our DFT code, 3 runs (174 atoms): 13 to 20 s each on one H100.", "single points in HSE06, DD-PBE0, HISS, with the search for lower states, in our DFT code, 5 runs (174 atoms): 48 to 181 s each on one H100.", "HSE06 relaxation and single point, in our DFT code, 5 runs (174 atoms): 20 to 62 s each on one H100.", "r²SCAN force constants by finite differences, in our DFT code, 3 runs (174 atoms): 236 to 309 s each on 8 vCPUs (AMD EPYC, AMD EPYC 9755).", "r²SCAN relaxation and single point, in our DFT code, 4 runs (174 atoms): 298 to 942 s each on 8 vCPUs (AMD EPYC 9755, Intel Xeon).", "the molecule O₂ in each method, in our DFT code (2 atoms): 44 s on one H200.", "the molecule H₂ in each method, in our DFT code (2 atoms): 41 s on one H200.", "single points in r²SCAN, HSE06, DD-PBE0, HISS, with the search for lower states, in our DFT code (174 atoms): 133 s on one H100.", "single points in HSE06, with the search for lower states, in our DFT code (174 atoms): 40 s on one H100."]}